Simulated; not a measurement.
{"formula": "Cu2HgSnSe2S2", "space_group": "Fmm2", "property": "lattice thermal conductivity", "of": {"temperature_K": 600}, "method": {"name": "the phonons' Boltzmann equation with three-phonon, four-phonon and isotope scattering but none by electrons, and wave-like tunnelling between branches, on forces from r²SCAN", "program": "The DFT code, phono3py 4.13 and FourPhonon 1.3, with our own scripts for the force constants", "known_error": "In our tests near 300 K, some in PBEsol, crystals that were too anharmonic for this method or had imaginary modes came out at 0.3 to 4 times the measured value."}, "notes": ["Se and S are ordered here on sites with like surroundings, over which a real sample may mix them at random. The conductivity is the ordered model's. Scattering by disorder is left out, so the disordered alloy's may be several times lower, above all where it mixes unlike masses.", "In r²SCAN the crystal has no gap, or one of under 0.1 eV. Heat that electrons carry, which is most of a good metal's, is left out, and so is their scattering of phonons. In our test, InAs, InSb and black phosphorus, whose calculated gaps are under 0.1 eV, came within 13% of their measured conductivities. Cu, TiC and θ-TaN came within 15% of the lattice's part in published calculations that have that scattering, but W was 4 times as high. Al was about 2 to 3.5 times as high as published even without it. TiN, HfN, TaC and NbC, which were checked for their high values, were 4 to 9 times as high as published lattice parts.", "The supercells' electrons are smeared by 0.2 eV, which weakens any anomaly that comes from the Fermi surface.", "Wavevectors q are in the reciprocal axes of the conventional cell.", "The values leave out spin–orbit coupling.", "The remaining notes are on the crystal's structure and ground state.", "r²SCAN puts Cu's and Ag's filled d levels too high, so such a compound's gap is typically 0.6 to 1.1 eV too narrow, and can close."], "caution": "Some of these results are doubtful; see the notes after them.", "structure": {"cell": {"a": 8.085, "b": 8.092, "c": 11.226}, "sites": [["Cu", "8b", 0.25, 0.25, 0], ["Hg", "4a", 0, 0, 0.2313], ["Sn", "4a", 0, 0, 0.7334], ["Se", "8c", 0, 0.2435, 0.8793], ["S", "8d", 0.2387, 0, 0.5965]], "relaxed_in": "r²SCAN", "starting_structure": "a calculated one from the Open Quantum Materials Database"}, "values": {"conductivity_W_per_m_K": null}, "ground_state": {"method": "r²SCAN", "program": "dft", "energy_above_hull_meV_per_atom": 25, "magnetic_order": "none"}, "notes_on_the_results": {"notes": ["The conductivity isn't settled, since in displacements as large as thermal motion's at 600 K the cubic forces are 33.8% of the harmonic ones, and we trust force constants of the lattice at rest only up to 30%. The fitted force constants give no imaginary phonon.", "Its phonons' widths are on average 11.6% of their frequencies, where we trust this perturbation theory only up to 8%. Without four-phonon scattering, whose calculated rates are unsure once they are so high, the mean width would be 6.5%. The solution itself came to 0.70 W/(m K), as a mean over directions. That and the figures below may be far off, and count as no values. In our tests, crystals that were too anharmonic mostly came out at 0.4 to 0.9 times their measured conductivities, but CuI at 4 times. The force constants were fitted to the forces in 178 randomly displaced supercells, without the long-range forces of Born charges, which need a gap.", "By direction, the solution came to 0.77 W/(m K) in the plane of a and b, and 0.55 along c.", "The heat capacity is 1.78 MJ/(m³ K). In displacements as large as classical thermal motion's, the cubic forces are 34% of the harmonic ones. The strongest bonds set that figure, which says little of a loosely held atom. Over all the modes, most of which carry little heat, the phonons' widths are on average 11.6% of their frequencies, and would be 6.5% without four-phonon scattering. Four-phonon collisions make 47% of the scattering of those that carry the heat.", "Half of the heat is carried by phonons below 23 cm⁻¹, and nine tenths below 88, in a spectrum that reaches 324 and whose widest gap runs from 178 to 202. Half is carried by free paths of over 14 nm, in modes that hold 0.42% of the heat capacity. Half is carried by phonons that are faster than 1.7 km/s, and half by those that live longer than 9.4 ps. These medians follow whichever modes still carry the heat, so more scattering can raise them.", "By frequency, in steps of 20 cm⁻¹ from zero, the shares of the heat are 40, 27, 10, 11, 7 and 3%, with 2% above 120. By branch, counted from the lowest at each wavevector, the first 6 carry 30, 24, 14, 4, 4 and 5%, and the other 18 together 20%.", "These are the 8 modes with the largest shares of the heat on this mesh of 1,620 wavevectors, each with its number of equivalent wavevectors, its frequency, speed and lifetime, and their joint share: branch 1 at q = (1/9, 0, 0), ×2, 7 cm⁻¹, 1.4 km/s, 190 ps, 3.3%; branch 3 at q = (0, 0, 1/5), ×2, 22 cm⁻¹, 3.5 km/s, 23 ps, 3.2%; branch 1 at q = (0, 1/9, 0), ×2, 7 cm⁻¹, 1.4 km/s, 160 ps, 2.6%; branch 3 at q = (1/9, 0, 0), ×2, 18 cm⁻¹, 3.9 km/s, 20 ps, 2.5%; branch 3 at q = (0, 1/9, 0), ×2, 19 cm⁻¹, 3.8 km/s, 20 ps, 2.3%; branch 2 at q = (0, 1/9, 0), ×2, 10 cm⁻¹, 2.2 km/s, 60 ps, 2.3%; branch 1 at q = (1/9, 1/9, 0), ×4, 13 cm⁻¹, 2.0 km/s, 40 ps, 2.3%; branch 1 at q = (1/9, 0, 1/5), ×4, 12 cm⁻¹, 1.6 km/s, 49 ps, 2.1%. The modes nearest Γ also stand for the longer waves that the mesh misses, so their shares, and those of the lowest frequencies, depend on the mesh. The four-phonon rates are sampled at random, so the lifetime and share of a mode that is scattered mostly that way can be far off.", "It would be 91% higher without four-phonon scattering, the same with one isotope of each element, and 1% lower by relaxation times, which treat every collision as resisting the flow. Tunnelling between modes gives 20% of it, or 0.14 W/(m K), which is left out of the shares of the heat above. Our own correction for the longest sound waves, which phono3py's mesh samples poorly, gives 11% of the conductivity. In grains of 100 nm, whose walls scatter every phonon, it is 0.56 W/(m K), or 80% as much. Of the heat in those grains, tunnelling aside, half is carried below 31 cm⁻¹ and nine tenths below 93, and the lowest three branches carry 58%. With the bulk crystal's tunnelling, the conductivity within such a grain is 0.62 W/(m K) along a, 0.62 along b and 0.44 along c. Tunnelling isn't calculated again for the mean values without four-phonon scattering, with one isotope of each element and in grains, but is held at 0.14 W/(m K).", "By the fitted force constants, the lowest optical mode at Γ is 37 cm⁻¹, moving the atoms mostly along a, with 53% of its kinetic energy on Hg, 24% on Cu and 21% on Se; and the lowest mode of the waves that double the cell, at the zone-boundary point q = (0, 0, 1), is 25 cm⁻¹, moving the atoms mostly along a, with 67% of its kinetic energy on Hg, 13% on Cu and 10% on Se. Under 40 cm⁻¹ the fit can be off by tens of cm⁻¹, and can hide a weak instability.", "At 600 K its phonons are strongly damped. Heat then also shifts their frequencies, which is left out, and can change the value by a third or more.", "A separate calculation of its harmonic spectrum, by frozen waves, found no imaginary mode at its own wavevectors."]}, "run_times": {"this_property": ["Drawing of randomly displaced supercells: 2 s on 4 vCPUs (AMD EPYC).", "r²SCAN single point, 182 runs: from 17 s (24 atoms, 36 k-points) to 76 s (40 atoms, 60 k-points) on 16 vCPUs (AMD EPYC), summing to 96 min.", "phono3py and FourPhonon, phonon Boltzmann transport with three-phonon scattering and randomly sampled four-phonon processes, after a fit of force constants to given forces (8 atoms, 1,620 three-phonon q-points): 7.4 min on 16 vCPUs (AMD EPYC).", "Together these used 28 vCPU-hours."]}}